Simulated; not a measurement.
{"formula": "RhSF", "space_group": "P3m1", "property": "Pockels effect", "method": {"name": "r²SCAN perturbation theory for χ⁽²⁾, the Raman tensors and the Born charges, and r²SCAN+rVV10 finite displacements for the vibrations at Γ, in a clamped cell at 0 K and at low optical frequency", "program": "The DFT code, with our own scripts for combining those by Veithen, Gonze and Ghosez's formula", "known_error": "In our tests on three crystals whose gaps in r²SCAN are under 1.5 eV, CdSe's r was 0.9 times the measured one, GaAs's 1.4 times, and CuCl's had the wrong sign."}, "notes": ["r is in Voigt's notation, with x along a and z along c. Symmetry gives the entries that aren't listed, and all change sign in the inverted crystal.", "Each largest value is over all polarisations of the light and directions of the field. The field's sense, which isn't given, is the one that makes r positive, and its parts' signs follow that.", "A field E changes the refractive index n by −n³rE/2.", "The remaining notes are on the crystal's structure and ground state.", "In our tests on compounds of Rh, Ir, Pd, Pt or Au with oxygen or a halogen, the gap in r²SCAN+rVV10 was typically 30 to 50% narrower than HSE06's, which may itself be too wide."], "values": {"largest_r_pm_per_V": 5.66, "largest_n3r_pm_per_V": 169, "largest_n3r_over_the_permittivity_along_the_field_pm_per_V": 18.6, "of_the_largest_r": {"light_polarised": "at θ = 61° from z and φ = −30° from x", "field": "at θ = 78° from z and φ = −30° from x", "electrons_part_pm_per_V": 3.29, "ions_part_pm_per_V": 2.37, "clamped_permittivity_along_the_field": 16.9, "vibrations_that_give_most": [{"frequency_cm-1": 254, "part_pm_per_V": 1.87, "kinetic_energy": "85% on F"}, {"frequency_cm-1": 330, "part_pm_per_V": 0.32, "kinetic_energy": "85% on F"}]}, "of_the_largest_n3r": {"light_polarised": "at θ = 80° from z and φ = −30° from x", "field": "at θ = 67° from z and φ = −30° from x", "refractive_index": 3.249, "r_pm_per_V": 4.94, "electrons_part_pm_per_V": 2.72, "ions_part_pm_per_V": 2.22, "vibrations_that_give_most": [{"frequency_cm-1": 254, "part_pm_per_V": 1.69, "kinetic_energy": "85% on F"}, {"frequency_cm-1": 330, "part_pm_per_V": 0.48, "kinetic_energy": "85% on F"}]}, "of_the_largest_n3r_over_the_permittivity": {"light_polarised": "at θ = 86° from z and φ = −30° from x", "field": "at θ = 16° from z and φ = −30° from x", "refractive_index": 3.321, "r_pm_per_V": 3.01, "electrons_part_pm_per_V": 1.4, "ions_part_pm_per_V": 1.61, "clamped_permittivity_along_the_field": 5.93, "vibrations_that_give_most": [{"frequency_cm-1": 330, "part_pm_per_V": 1.15, "kinetic_energy": "85% on F"}, {"frequency_cm-1": 254, "part_pm_per_V": 0.46, "kinetic_energy": "85% on F"}]}, "r_pm_per_V": {"r22": -3.48, "r51": -3.39, "r13": -2.04, "r33": 1.78}, "electrons_parts_pm_per_V": {"r22": -1.91, "r51": -2.36, "r13": -0.86, "r33": 4.76}, "ions_parts_pm_per_V": {"r22": -1.58, "r51": -1.04, "r13": -1.18, "r33": -2.98}, "refractive_indices_for_light_polarised": {"across c": 3.336, "along c": 2.015}}, "structure": {"cell": {"a": 3.276, "c": 4.817}, "sites": [["Rh", "1a", 0, 0, 0], ["S", "1b", "1/3", "2/3", 0.2467], ["F", "1c", "2/3", "1/3", 0.7524]], "relaxed_in": "r²SCAN+rVV10", "starting_structure": "a guess, made by putting other elements into another crystal's structure, and relaxing or resizing it with learned potentials"}, "ground_state": {"method": "r²SCAN+rVV10", "program": "dft", "energy_above_hull_meV_per_atom": 0, "magnetic_order": "none"}, "notes_on_the_results": {"notes": ["The electrons' response keeps r²SCAN's own gap, which is about 1.3 eV on its k-mesh, though a mesh can miss the band edges. The cell is clamped, as above its acoustic resonances, so the part that a piezoelectric strain adds is left out."]}, "run_times": {"this_property": ["r²SCAN DFPT Raman tensors and χ⁽²⁾ with their ground state (3 atoms, 245 k-points, 968-point k-mesh for the density and further k-points of its own for the field's response): 12 s on 16 vCPUs (AMD EPYC).", "r²SCAN+rVV10 finite-difference Γ-point phonons with their ground state (3 atoms, 384 k-points): 20 s on 4 vCPUs (AMD EPYC).", "r²SCAN DFPT permittivity and Born charges with their ground state (3 atoms, 384 k-points, further k-points of its own for the field's response): 7 s on 4 vCPUs (AMD EPYC).", "Together these used 5.0 vCPU-minutes."]}}